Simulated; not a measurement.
{"formula": "CrNi4Ru", "space_group": "C2/m", "property": "plasma frequency and Fermi velocity", "method": {"name": "r²SCAN", "program": "The DFT code and BoltzTraP2 26.3.1", "known_error": "In our tests on 28 metals, its plasma frequencies missed the measured ones by 13% in the median and were mostly too high, most of all in the magnets Fe and FeSn, at 1.7 and 2.6 times the measured."}, "notes": ["BoltzTraP2 interpolated the bands from 16634 irreducible k-points. The sums over the Fermi surface are at 300 K, without spin–orbit coupling, averaged over magnetic domains. The plasma frequency is Drude's, unscreened. All electrons are taken to have one mean free path λ, which isn't calculated. Correlations that make electrons heavier are left out.", "These are the figures of the magnetic order that is given, and can change much with that order.", "The remaining notes are on the crystal's structure and ground state.", "r²SCAN puts the magnetic metals Cr, Fe and Co too low in energy beside many of their compounds, so one that has been made can seem unstable, most of all where that element is among its competing phases.", "r²SCAN can give a metal moments that are too large, or that the real one lacks, and can choose the wrong order."], "values": {"plasma_frequency_eV": 2.77, "rms_fermi_velocity_1e5_m_per_s": 1.72, "resistivity_times_mean_free_path_1e-16_ohm_m2": 12.6, "lowest_plasma_frequency_eV": 2.55, "highest_plasma_frequency_eV": 3.14, "resistivity_times_mean_free_path_along_best_axis_1e-16_ohm_m2": 10.7, "resistivity_times_mean_free_path_along_worst_axis_1e-16_ohm_m2": 13.9}, "structure": {"cell": {"a": 4.382, "b": 7.511, "c": 4.381, "beta": 109.7}, "sites": [["Cr", "2a", 0, 0, 0], ["Ni", "4g", 0, 0.3333, 0], ["Ni", "4h", 0, 0.1682, 0.5], ["Ru", "2d", 0, 0.5, 0.5]], "relaxed_in": "r²SCAN", "starting_structure": "a calculated one from the Alexandria database"}, "ground_state": {"method": "r²SCAN", "program": "dft", "energy_above_hull_meV_per_atom": 57, "magnetic_order": "antiferromagnetic"}, "notes_on_the_results": {"notes": ["The plasma frequency is 3.14 eV at 17° from the normal to the bc plane, 2.57 at 17° from c and 2.55 along b, with a root mean square of 2.77. On their own k-mesh, these sums have 1.12 states per eV and atom at the Fermi level.", "The resistivity times λ is 10.7 × 10⁻¹⁶ Ω m² at 15° from the normal to the bc plane, 13.6 along b and 13.9 at 15° from c, with a harmonic mean of 12.6."]}, "run_times": {"this_property": ["r²SCAN single point with band energies, 74 runs (12 atoms, 720 k-points, spin-polarised): from 33 s (bands at 244 k-points) to 1.9 min (bands at 367 k-points) on 16 vCPUs, summing to 65 min.", "BoltzTraP2, band interpolation and Boltzmann transport, 3 runs (12 atoms, 26 bands): from 12 s (244 irreducible k-points) to 38 s (1,948 irreducible k-points) on 4 vCPUs (AMD EPYC), summing to 65 s.", "BoltzTraP2, band interpolation and Boltzmann transport, 2 runs (12 atoms, 26 bands): 1.8 min (5,866 irreducible k-points) and 18 min (16,634 irreducible k-points) on 32 vCPUs.", "Together these used 28 vCPU-hours."]}}